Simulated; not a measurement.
{"formula": "RbVBr3", "space_group": "P-3c1", "property": "magnetic ground state among collinear orders", "method": {"name": "r²SCAN+U+rVV10 (U = 1 eV on V)", "program": "dft", "known_error": "On oxides and halides with a U in our tests, it told rightly whether a magnet has a net moment or is an antiferromagnet in 158 of 184, missed measured ordered moments by 0.3 μB on average, and gave an order to 10 of 11 that really have none. Its competing phases and elements may have used any of our builds. Put on one zero, their energies agreed within 0.13 meV per atom in nine of ten, but about one magnetic run in fifty ended in another state."}, "notes": ["The moments are spins alone, and a site's is that within a sphere whose radius is about 0.4 of its atom's shortest bond.", "A label such as V1 counts that element's sites, in the structure's order.", "In our tests on five chlorides and bromides, the gap in r²SCAN with a U was up to 1.5 eV too narrow."], "caution": "Some of these results are doubtful; see the notes after them.", "structure": {"cell": {"a": 12.775, "c": 6.285}, "sites": [["Rb", "6f", 0.3324, 0, 0.25], ["V", "2b", 0, 0, 0], ["V", "4d", "1/3", "2/3", 0.0387], ["Br", "6f", 0.8343, 0, 0.25], ["Br", "12g", 0.1675, 0.5012, 0.7892]], "relaxed_in": "r²SCAN+U+rVV10 (U = 1 eV on V)", "starting_structure": "a calculated one from the Materials Project"}, "values": {"magnetic_order": "antiferromagnetic", "kind_of_order_is_decided_in_this_method": true, "net_moment_μB_per_formula_unit": 0.0, "site_moments_μB": {"V1": [2.54, -2.54], "V2": [2.54, -2.54]}, "list_of_orders": [{"order": "the ground state's order (spins opposed in all of the V1–V1 pairs at 3.14 Å, all of the V2–V2 pairs at 3.14 Å and all of the V1–V2 pairs at 7.38 Å)", "energy_meV_per_magnetic_atom": -102}, {"order": "spins opposed in all of the V1–V1 pairs at 3.14 Å, all of the V2–V2 pairs at 3.14 Å and 2/3 of the V1–V2 pairs at 7.38 Å", "energy_meV_per_magnetic_atom": -102}, {"order": "spins opposed in all of the V1–V1 pairs at 3.14 Å, all of the V2–V2 pairs at 3.14 Å and none of the V1–V2 pairs at 7.38 Å", "energy_meV_per_magnetic_atom": -101}, {"order": "parallel spins", "energy_meV_per_magnetic_atom": 0}]}, "measured": ["The measured magnetic order is antiferromagnetic, in a triangular pattern, by susceptibility and torque measurements, at low temperature, for the crystal whose published structure has space group P6_3cm (Tanaka et al., Journal of the Physical Society of Japan, 1992).", "The measured ordered moment of its V atoms is 1.53 μB, at a low temperature, by neutron scattering, for the crystal whose published structure has space group P6_3cm (quoted by Collins and Petrenko, arXiv:cond-mat/9706153, 1997).", "A real order can be non-collinear, or repeat over a longer distance than any of the few arrangements that are calculated.", "An ordered moment that is measured by neutrons includes the orbital part, and in an antiferromagnet is lowered by zero-point fluctuations of the spins, while a calculated one is the spin within a sphere."], "ground_state": {"method": "r²SCAN+U+rVV10", "program": "dft", "energy_above_hull_meV_per_atom": 0}, "notes_on_the_results": {"notes": ["By their coarse meshes of k-points, the list's energies can be several meV off.", "Spins are opposed in all of the V1–V1 pairs at 3.14 Å and in all of the V2–V2 pairs at 3.14 Å.", "This is the lowest state found from 31 collinear starts. The list's distances and energies, per V, are from rougher runs with fewer k-points, on one structure close to the final one. With the two compared states relaxed and with the full k-points, this state lies 88 meV per V below parallel spins. The list leaves out further states, from −68 up."]}}